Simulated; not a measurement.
{"formula": "Er5Ni3Al3Ge4", "space_group": "Pmmn", "property": "plasma frequency and Fermi velocity", "method": {"name": "r²SCAN", "program": "Our DFT code and BoltzTraP2 26.3.1", "known_error": "In our tests on 28 metals, its plasma frequencies missed the measured ones by 13% in the median and were mostly too high, most of all in the magnets Fe and FeSn, at 1.7 and 2.6 times the measured."}, "notes": ["BoltzTraP2 interpolated the bands from 3388 irreducible k-points. The sums over the Fermi surface are at 300 K, without spin–orbit coupling. The plasma frequency is Drude's, unscreened. All electrons are taken to have one mean free path λ, which isn't calculated. Correlations that make electrons heavier are left out.", "The remaining notes are on the crystal's structure and ground state.", "Er is calculated as trivalent, with its 4f electrons held in the core, so their moment and levels are left out. Its PAW file is pslibrary's, regenerated with an added f projector that was set by agreement with VASP."], "values": {"plasma_frequency_eV": 1.42, "rms_fermi_velocity_1e5_m_per_s": 2.67, "resistivity_times_mean_free_path_1e-16_ohm_m2": 69.2, "lowest_plasma_frequency_eV": 1.14, "highest_plasma_frequency_eV": 1.78, "resistivity_times_mean_free_path_along_best_axis_1e-16_ohm_m2": 45.0, "resistivity_times_mean_free_path_along_worst_axis_1e-16_ohm_m2": 103}, "structure": {"origin_choice": 2, "cell": {"a": 4.155, "b": 18.991, "c": 6.829}, "sites": [["Er", "2a", 0.25, 0.25, 0.1117], ["Er", "4e", 0.25, 0.0707, 0.9984], ["Er", "4e", 0.25, 0.1187, 0.4939], ["Ni", "2a", 0.25, 0.25, 0.7036], ["Ni", "4e", 0.25, 0.5259, 0.6698], ["Al", "2b", 0.25, 0.75, 0.5287], ["Al", "4e", 0.25, 0.6782, 0.1859], ["Ge", "4e", 0.25, 0.5384, 0.2996], ["Ge", "4e", 0.25, 0.6459, 0.7918]], "relaxed_in": "r²SCAN", "starting_structure": "a measured one from the Crystallography Open Database"}, "ground_state": {"method": "r²SCAN", "program": "our DFT code", "energy_above_hull_meV_per_atom": 10, "magnetic_order_without_4f_moments": "none"}, "notes_on_the_results": {"notes": ["The plasma frequency is 1.78 eV along b, 1.26 along a and 1.14 along c, with a root mean square of 1.42. On their own k-mesh, these sums have 0.19 states per eV and atom at the Fermi level.", "The resistivity times λ is 45.0 × 10⁻¹⁶ Ω m² along b, 87.3 along a and 103 along c, with a harmonic mean of 69.2."]}, "run_times": {"this_property": ["Our DFT code, r²SCAN single point with band energies, 16 runs (30 atoms, 100 k-points): from 38 s (bands at 40 k-points) to 2.5 min (bands at 320 k-points) on 16 vCPUs (AMD EPYC), summing to 29 min.", "BoltzTraP2, band interpolation and Boltzmann transport, 5 runs (30 atoms): from 2 s (9 bands, 40 irreducible k-points) to 9 s (10 bands, 1,256 irreducible k-points) on 4 vCPUs (AMD EPYC), summing to 19 s.", "BoltzTraP2, band interpolation and Boltzmann transport (30 atoms, 10 bands, 3,388 irreducible k-points): 45 s on 32 vCPUs (AMD EPYC).", "Together these used 8.2 vCPU-hours."]}}